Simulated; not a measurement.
{"formula": "Cu2CoSiS4", "space_group": "Pmn2_1", "property": "effective masses", "method": {"name": "r²SCAN without spin–orbit coupling or phonons, as the bare bands' conductivity masses, averaged over each edge's carriers at 300 K", "program": "The DFT code and BoltzTraP2 26.3.1"}, "notes": ["A carrier's mass is the harmonic mean over directions.", "The distance to the next band is the least at one k-point, among the states within 0.1 eV of the edge.", "The masses are averaged over magnetic domains.", "The moments are held in their order, which a real crystal may have lost at 300 K. Another order, even of nearly the same energy, can halve or double a heavy mass.", "The remaining notes are on the crystal's structure and ground state.", "r²SCAN can choose the wrong magnetic order, or give one to a crystal that really has none."], "caution": "Some of these results are doubtful; see the notes after them.", "structure": {"cell": {"a": 7.284, "b": 6.354, "c": 6.088}, "sites": [["Cu", "4b", 0.2479, 0.1743, 0], ["Co", "2a", 0, 0.3458, 0.4861], ["Si", "2a", 0, 0.67, 0.9883], ["S", "2a", 0, 0.3551, 0.8653], ["S", "2a", 0, 0.6745, 0.342], ["S", "4b", 0.2404, 0.8338, 0.8722]], "relaxed_in": "r²SCAN", "starting_structure": "a calculated one from the Open Quantum Materials Database"}, "values": {"electron_mass_mₑ": 5.7, "electron_masses_by_direction_mₑ": {"along a": 2.8, "along c": 9.7, "along b": 14}, "electron_density_of_states_mass_mₑ": 9.0, "effective_density_of_conduction_states_at_300_K_per_cm3": 6.7e+20, "distance_to_the_next_conduction_band_of_its_spin_eV": 0.0, "hole_mass_mₑ": 1.3, "hole_masses_by_direction_mₑ": {"along a": 0.57, "along c": 2.1, "along b": 7.9}, "hole_density_of_states_mass_mₑ": 2.1, "effective_density_of_valence_states_at_300_K_per_cm3": 7.4e+19, "distance_to_the_next_valence_band_of_its_spin_eV": 0.2}, "ground_state": {"method": "r²SCAN", "program": "dft", "energy_above_hull_meV_per_atom": 0, "magnetic_order": "antiferromagnetic"}, "notes_on_the_results": {"notes": ["The gap of these bands, 0.79 eV, is well under HSE06's, 2.26, but HSE06 can overstate the gaps of such compounds, so either may be the nearer.", "The magnetic cell is twice as large as the crystal's primitive cell. That folds the bands, so the next band can be the same one, brought from another wavevector.", "The remaining notes are on the crystal's structure and ground state.", "Without a U, the gap in r²SCAN of a compound with moments on an open d shell can be several times too narrow."], "on_the_method": {"known_error": "We have no test on magnets or on bands as narrow as its electrons', whose masses depend strongly on the functional, and whose real carriers often hop as small polarons."}}, "run_times": {"this_property": ["r²SCAN single point with band energies, 9 runs (32 atoms, 75 k-points, spin-polarised): from 50 s (bands at 1 k-point) to 5.8 min (bands at 259 k-points) on 16 vCPUs (AMD EPYC), summing to 30 min.", "BoltzTraP2, band interpolation and Boltzmann transport (32 atoms, 18 bands, 538 irreducible k-points): 9 s on 4 vCPUs (AMD EPYC).", "Together these used 7.9 vCPU-hours."]}}